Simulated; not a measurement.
{"formula": "Ca2ZrPt3Si4", "space_group": "P-4m2", "property": "optical response and colour of a metal", "method": {"name": "r²SCAN", "program": "dft", "known_error": "In our tests on 21 metals, its reflectance near 633 nm missed the measured one by 4 percentage points in the median, but by 19 to 28 in copper, TiN and AuAl₂, and in an earlier test by 38 in VN."}, "notes": ["The spectrum is that of independent particles, without local fields or spin–orbit coupling. The free electrons' damping isn't calculated, but taken as 0.1 eV. The transitions between bands are smeared by 0.1 eV, and their lifetimes, which would smooth peaks and dips, are left out.", "A reflectance is a flat surface's at normal incidence, and the colour is that of its mirror reflection in daylight. They and ε are means over polarisations. The film is free-standing and has that mean ε, and the sunlight is AM1.5G. The sphere is far smaller than the wavelength, and a value for a range is a mean over photon energy.", "The lowest plasmon is taken as the first energy at which ε₁ rises through zero with an ε₂ under 2, or under 5 if that zero is sharp. The strongest peak of energy loss can lie far higher. Over 8 eV ε₁ often grazes zero, so the plasmon can be many eV wide, and another zero could have counted. Its energy hasn't been tested against measurement."], "values": {"unscreened_plasma_energy_of_free_electrons_eV": 3.71, "least_unscreened_plasma_energy_over_polarisations_eV": 1.89, "polarisation_of_plasmon_and_onset": "across c", "lowest_plasmon_eV": 17.04, "interband_onset_eV": null, "reflectance_percent": {"450 nm": 49, "550 nm": 52, "633 nm": 57, "650 nm": 57}, "permittivity_at_633_nm": {"ε1": -2.9, "ε2": 20}, "interband_ε2": {"0.5 eV": 63, "0.75 eV": 45, "1 eV": 25, "1.25 eV": 22, "1.5 eV": 17, "2 eV": 19, "3 eV": 9.4, "5 eV": 7.9}, "plasmonic_quality_−ε1/ε2_at_633_nm": 0.15, "colour_CIELAB": {"L*": 78, "a*": 0, "b*": 3, "C*": 3}, "sunlight_absorbed_by_an_opaque_piece_percent": 43, "daylight_through_a_10_nm_film_percent": 26, "width_of_hyperbolic_range_eV": 0.0, "absorption_of_a_small_sphere_in_water_um2_per_um3": {"400 to 700 nm": 20, "700 to 1350 nm": 6.4}, "mean_interband_ε2_from_800_to_2500_nm": 31}, "structure": {"cell": {"a": 4.153, "c": 10.721}, "sites": [["Ca", "2g", 0, 0.5, 0.2605], ["Zr", "1a", 0, 0, 0], ["Pt", "1b", 0.5, 0.5, 0], ["Pt", "2g", 0, 0.5, 0.6173], ["Si", "1c", 0.5, 0.5, 0.5], ["Si", "1d", 0, 0, 0.5], ["Si", "2g", 0, 0.5, 0.8454]], "relaxed_in": "r²SCAN", "starting_structure": "a calculated one from the Alexandria database"}, "ground_state": {"method": "r²SCAN", "program": "dft", "energy_above_hull_meV_per_atom": 108, "magnetic_order": "none"}, "notes_on_the_results": {"notes": ["The free electrons' plasma energy is 3.71 eV (4.3 across c and 1.9 along c). The plasmon is given for light polarised across c, where the crystal conducts best. That polarisation's ε₁ first rises through zero at 1.61 eV, but with an ε₂ of 17 that is too damped to count as a plasmon. The lowest zero that is sharp, or has little loss, is the plasmon at 17.04 eV. By axis, the lowest plasmons are: none under 8 eV (a zero at 1.61 eV is too damped) across c and 6.48 eV (a zero at 0.13 eV is too damped) along c.", "Up to 8 eV, the mean ε₂ of the transitions between bands has a local peak of 23 at 1.8 eV. For light polarised across c, the ε₂ of the transitions between bands is already over 1 at 0.3 eV, the lowest energy that is looked at, so no onset is given. A clear window, in which it stays under 1 just above the plasmon, is looked for only where the plasmon lies under 5 eV.", "At 633 nm, depending on the polarisation, it reflects 55% across c and 59% along c, a contrast of 3 points by the unrounded values.", "The absorption of a small sphere of it in water has no strong, clear peak between 0.5 and 5 eV, but rises to 49 μm² per μm³ by 5 eV. The sphere's plasmon needs ε₁ near −3.5 and a small ε₂.", "From 5.03 eV to 6.47 eV, ε₁ is negative for one polarisation and positive for another, and that is the widest of several such stretches. But to count as hyperbolic it has to be larger in size than ε₂ in both, and no such range is 0.05 eV wide. Within that stretch it comes nearest at 5.68 eV, where ε is 1.7 + 6.0i across c and −2.8 + 7.1i along c."]}, "run_times": {"this_property": ["r²SCAN single point with independent-particle optics (10 atoms, 324 k-points, 162-point k-mesh for the optics, 138 bands, k·p interpolation between the k-points): 3.1 min on 4 vCPUs (Intel Xeon)."]}}